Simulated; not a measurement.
{"material": "amorphous SiO₂/largely crystalline HfO₂ with an oxide layer of Sn, at 3.6×10¹⁴ cations/cm²", "family": "thinner and thicker dipole layers between amorphous silica and largely crystalline hafnia", "design": {"dopant": "Sn", "codopant": null, "share": 50, "cations": 4}, "added_cations_1e14_per_cm2": {"Sn": 3.63}, "method": "Learned potentials made this structure. NEP89 quenched the two films, and PET-MAD relaxed them, and then, with every mass set to 25 u, melted the middle of the stack at 5000 K, held it at 3200 K for 4.5 ps, cooled it to 1400 K in 9 ps and then to 100 K, and relaxed it. r²SCAN at 500 eV (PAW, Γ point, dipole correction) then relaxed it for up to 12 steps, towards 0.12 eV/Å. Atoms tagged 0 stayed where the potentials put them, and those tagged 2 moved as one body. The undoped stacks' and crystalline oxides' values were calculated beforehand in the DFT code, with the same PAW files. A threshold shift is the vacuum step of a blank, which is the same stack with a layer of HfO₂, less this stack's. The blank's layer has as many cations as this one. What HSE06 adds to the blank is taken from a blank with eight. No cell was tested for whether bonds still join the silica to the hafnia.", "check_against_measurements": "At this dose the method failed its check. With La, Al and Y, mean shifts from the blank were 0.165 V off, where predicting no shift gives 0.166, though the three came out in the measured order. From the stack with no layer, which wasn't the check's zero, they were 0.05 V off. The measured values were interpolated or scaled from other doses, and the other elements and quantities are unchecked at this one. No measured shift was compared for Sn.", "limits": "There is no silicon channel, gate metal or fixed charge, and the layer was put at the interface by hand. The potentials have no explicit long-range electrostatics. PET-MAD's energies favour large dipoles more than r²SCAN's do, so it probably exaggerates differences between layers. The slab's free faces can set its gap. The melt's height is fixed by an assumed volume for each oxide, which the added thickness mostly repeats.", "note": "This is one small glass. Its step scatters from glass to glass by 0.6 to 1.2 V, depending on the layer, so only the mean of many is a prediction. A state's shares are as the DFT code divides it among the atoms, and another division would give other shares.", "zero_of_the_shifts": "The blank only adds HfO₂ to HfO₂, which should shift nothing, yet its vacuum step lies 0.21 ± 0.05 V from that of the stack with no layer, for an unknown cause. So the zero of these shifts is unsure by about that much, and those from the blank were mostly more negative than the measured ones. This layer's mean shift is negative from the blank and positive from the stack with no layer, so the calculation doesn't show which way it moves a threshold.", "threshold_shift_of_all_cells_V": {"mean": -0.082, "standard_error": 0.066, "cells": 118, "mean_from_the_stack_with_no_layer": 0.111}, "r2SCAN": {"vacuum_step_hafnia_less_silica_eV": -1.132, "slab_gap_eV": 1.509, "highest_filled_state_shares": {"O": 0.95, "Si": 0.0, "Hf": 0.05, "Sn": 0.0}, "lowest_empty_state_shares": {"O": 0.53, "Si": 0.03, "Hf": 0.02, "Sn": 0.42}, "threshold_shift_V": 0.072, "largest_force_left_eV_per_angstrom": 0.951, "dopants": {"Sn": {"effective_coordination_number": 4.59, "oxygen_bond_angstrom": 2.001, "share_of_its_oxygens_on_Si": 0.44, "share_of_its_oxygens_on_Hf": 0.67}}, "Si_O_Si_bridges": 39, "oxygens_on_one_Si": 18, "O_O_bonds": 0}, "structure_from_the_learned_potentials": {"cell_angstrom": [10.5, 10.5, 28.0], "elements": "O O Si O O O O Si Si O O Si O O O Si O O Si Si Si O O Si O O O Si O O Si Si O O O O O Si Si O O O Si Si O O Si O O Si O O O O O O O O O Si O Si Si O O O O Si Si O O Si Hf O O O Hf Hf O O O Hf O Hf O Hf Hf O O Hf Hf O O O O Hf O O O O Hf Hf O Hf Hf O O O O O O O O O Hf Hf Hf Hf O O O O O Hf O O Hf O O O O Hf O O O Hf Hf O O O Hf O O O Sn O Sn O O O Sn O O O O Sn", "tags": "100010111010110001101101111100110011101101010001000101011110010100001000112212121111212222222122211212122112112211121222122111111112122211221221111111111111", "positions_angstrom": [[5.175, 3.385, 12.207], [0.514, 7.755, 8.06], [7.578, 5.099, 6.099], [5.448, 2.96, 7.453], [7.694, 7.018, 11.843], [6.96, 9.418, 5.882], [6.366, 1.047, 13.275], [9.22, 2.277, 12.258], [2.642, 0.572, 9.42], [1.35, 4.02, 5.514], [9.733, 8.496, 11.667], [0.034, 3.964, 6.499], [1.368, 1.584, 9.278], [9.097, 0.696, 12.718], [3.249, 5.728, 5.745], [6.077, 6.374, 8.353], [7.47, 6.648, 5.525], [9.889, 6.344, 10.017], [10.47, 1.097, 9.904], [3.808, 7.034, 6.509], [6.319, 2.2, 12.148], [9.816, 2.279, 10.756], [5.039, 7.69, 5.68], [8.758, 9.754, 12.004], [1.893, 8.051, 11.55], [8.086, 10.192, 10.599], [6.232, 1.538, 10.626], [3.853, 3.91, 11.373], [6.71, 7.757, 7.786], [0.316, 5.029, 7.69], [6.661, 0.146, 9.882], [1.713, 9.722, 11.618], [4.504, 6.445, 7.883], [2.979, 3.756, 7.586], [0.412, 10.259, 10.694], [2.965, 10.493, 10.888], [7.78, 2.977, 12.273], [4.164, 3.02, 8.41], [9.288, 6.931, 11.444], [7.994, 9.178, 13.355], [4.05, 3.232, 5.262], [1.918, 6.131, 9.562], [5.555, 2.891, 5.847], [1.485, 4.123, 15.959], [9.461, 0.794, 8.693], [3.743, 1.508, 8.818], [9.966, 0.881, 7.163], [5.758, 9.403, 10.282], [0.534, 10.145, 6.851], [2.902, 4.169, 5.995], [2.411, 9.718, 8.59], [6.284, 6.141, 9.898], [6.595, 4.036, 5.335], [2.68, 2.875, 11.806], [0.008, 2.388, 6.887], [2.673, 4.015, 17.019], [7.529, 0.248, 17.194], [3.275, 5.448, 11.659], [4.052, 7.542, 10.255], [0.559, 6.25, 8.701], [9.084, 4.483, 5.933], [3.478, 0.325, 15.783], [1.488, 8.949, 7.504], [4.28, 3.833, 9.8], [8.576, 0.774, 6.353], [6.12, 1.372, 5.672], [6.996, 5.216, 7.634], [7.029, 0.372, 6.608], [2.786, 6.799, 10.788], [2.605, 8.134, 6.619], [6.599, 0.377, 8.232], [6.583, 7.89, 6.161], [8.41, 7.438, 14.367], [6.346, 6.759, 18.315], [6.482, 5.588, 22.73], [1.563, 0.34, 20.924], [1.691, 2.148, 13.336], [2.674, 9.087, 21.206], [8.014, 4.114, 17.364], [9.34, 3.838, 20.725], [8.125, 2.108, 19.009], [3.745, 7.466, 18.352], [2.51, 10.41, 17.068], [9.709, 3.638, 18.273], [4.04, 2.09, 22.694], [7.673, 0.473, 14.855], [0.087, 0.336, 22.311], [4.093, 0.34, 20.73], [9.288, 2.089, 22.685], [2.677, 2.089, 21.215], [7.924, 5.587, 21.202], [9.287, 5.592, 22.681], [6.483, 9.083, 22.73], [10.269, 7.79, 15.127], [1.231, 2.088, 22.738], [5.338, 0.334, 22.315], [4.09, 3.837, 20.731], [0.312, 3.096, 16.524], [10.331, 9.505, 17.531], [6.809, 3.835, 20.923], [3.943, 0.391, 18.586], [5.337, 7.335, 22.308], [4.923, 7.72, 12.87], [5.338, 3.836, 22.316], [7.926, 2.087, 21.208], [6.762, 6.336, 14.769], [4.793, 7.018, 16.414], [1.56, 3.838, 20.925], [3.904, 9.592, 14.864], [8.319, 7.15, 16.611], [9.337, 7.336, 20.719], [6.81, 0.336, 20.921], [0.007, 1.576, 18.322], [2.289, 1.285, 15.139], [6.682, 2.333, 17.42], [0.085, 3.837, 22.314], [6.915, 8.614, 17.547], [2.674, 5.589, 21.208], [1.229, 5.59, 22.732], [9.341, 0.341, 20.723], [8.026, 9.086, 19.132], [4.088, 7.335, 20.724], [6.482, 2.084, 22.734], [0.646, 0.796, 16.56], [10.25, 5.522, 18.304], [3.309, 5.595, 19.101], [3.889, 3.705, 18.531], [1.524, 0.047, 12.98], [2.014, 7.428, 17.398], [10.355, 2.849, 13.216], [5.124, 9.2, 18.112], [0.085, 7.337, 22.306], [4.659, 1.072, 16.6], [1.556, 7.338, 20.914], [4.04, 9.085, 22.68], [7.924, 9.086, 21.2], [6.673, 5.654, 16.734], [2.921, 9.124, 19.212], [6.808, 7.337, 20.913], [1.232, 9.084, 22.73], [0.106, 7.193, 17.142], [9.289, 9.088, 22.676], [4.038, 5.59, 22.686], [5.472, 4.085, 17.271], [5.14, 8.021, 14.743], [5.281, 2.003, 18.848], [5.833, 7.62, 11.131], [9.751, 6.308, 12.943], [1.995, 3.804, 14.465], [9.627, 0.599, 15.363], [9.073, 0.213, 18.623], [0.738, 5.586, 15.829], [6.79, 9.033, 15.456], [7.161, 2.213, 15.521], [2.764, 2.063, 19.093], [1.19, 6.635, 14.002]]}, "structure_after_r2SCAN": {"cell_angstrom": [10.5, 10.5, 28.0], "elements": "O O Si O O O O Si Si O O Si O O O Si O O Si Si Si O O Si O O O Si O O Si Si O O O O O Si Si O O O Si Si O O Si O O Si O O O O O O O O O Si O Si Si O O O O Si Si O O Si Hf O O O Hf Hf O O O Hf O Hf O Hf Hf O O Hf Hf O O O O Hf O O O O Hf Hf O Hf Hf O O O O O O O O O Hf Hf Hf Hf O O O O O Hf O O Hf O O O O Hf O O O Hf Hf O O O Hf O O O Sn O Sn O O O Sn O O O O Sn", "tags": "100010111010110001101101111100110011101101010001000101011110010100001000112212121111212222222122211212122112112211121222122111111112122211221221111111111111", "positions_angstrom": [[5.101, 3.333, 12.211], [0.514, 7.755, 8.06], [7.578, 5.099, 6.099], [5.448, 2.96, 7.453], [7.787, 6.847, 11.966], [6.96, 9.418, 5.882], [6.323, 1.066, 13.285], [9.152, 2.302, 12.227], [2.661, 0.555, 9.43], [1.35, 4.02, 5.514], [9.74, 8.337, 11.69], [0.034, 3.964, 6.499], [1.369, 1.541, 9.348], [9.055, 0.711, 12.683], [3.249, 5.728, 5.745], [6.077, 6.374, 8.353], [7.47, 6.648, 5.525], [9.737, 6.38, 9.771], [10.45, 1.069, 9.911], [3.808, 7.034, 6.509], [6.273, 2.183, 12.121], [9.834, 2.269, 10.769], [5.039, 7.69, 5.68], [8.827, 9.703, 11.949], [1.91, 8.021, 11.681], [8.126, 10.118, 10.549], [6.247, 1.482, 10.627], [3.79, 3.879, 11.386], [6.71, 7.757, 7.786], [0.316, 5.029, 7.69], [6.686, 0.1, 9.861], [1.669, 9.665, 11.645], [4.504, 6.445, 7.883], [2.979, 3.756, 7.586], [0.313, 10.225, 10.776], [2.903, 10.459, 10.918], [7.716, 2.994, 12.23], [4.164, 3.02, 8.41], [9.302, 6.804, 11.278], [7.965, 9.211, 13.267], [4.05, 3.232, 5.262], [1.856, 6.148, 9.657], [5.555, 2.891, 5.847], [1.512, 4.057, 15.955], [9.461, 0.794, 8.693], [3.743, 1.508, 8.818], [9.966, 0.881, 7.163], [5.777, 9.358, 10.29], [0.534, 10.145, 6.851], [2.902, 4.169, 5.995], [2.411, 9.718, 8.59], [6.332, 6.145, 9.903], [6.595, 4.036, 5.335], [2.601, 2.835, 11.814], [0.008, 2.388, 6.887], [2.82, 3.895, 16.766], [7.503, 0.159, 16.973], [3.169, 5.396, 11.763], [4.056, 7.475, 10.386], [0.559, 6.25, 8.701], [9.084, 4.483, 5.933], [3.492, 0.595, 15.594], [1.488, 8.949, 7.504], [4.225, 3.834, 9.822], [8.576, 0.774, 6.353], [6.12, 1.372, 5.672], [6.996, 5.216, 7.634], [7.029, 0.372, 6.608], [2.756, 6.762, 10.873], [2.605, 8.134, 6.619], [6.599, 0.377, 8.232], [6.583, 7.89, 6.161], [7.985, 7.433, 14.348], [6.101, 6.76, 18.072], [6.388, 5.512, 22.59], [1.47, 0.264, 20.784], [1.549, 2.035, 13.222], [2.58, 9.011, 21.066], [7.99, 4.097, 17.404], [9.246, 3.762, 20.585], [8.045, 2.005, 18.867], [3.634, 7.404, 18.192], [2.551, 10.472, 16.809], [9.654, 3.565, 18.311], [3.946, 2.014, 22.554], [7.736, 0.512, 14.738], [-0.006, 0.26, 22.171], [4.0, 0.264, 20.59], [9.195, 2.013, 22.545], [2.583, 2.013, 21.075], [7.83, 5.511, 21.062], [9.193, 5.516, 22.541], [6.39, 9.007, 22.59], [9.994, 7.237, 14.647], [1.137, 2.012, 22.598], [5.245, 0.258, 22.175], [3.997, 3.761, 20.591], [0.351, 3.055, 16.493], [10.325, 9.506, 17.418], [6.716, 3.759, 20.783], [3.887, 0.32, 18.481], [5.244, 7.259, 22.168], [5.275, 7.572, 13.012], [5.244, 3.76, 22.176], [7.832, 2.011, 21.068], [6.98, 5.868, 14.77], [4.412, 7.006, 16.175], [1.467, 3.762, 20.784], [3.809, 9.958, 14.496], [8.278, 7.274, 16.553], [9.244, 7.26, 20.579], [6.716, 0.26, 20.78], [-0.068, 1.542, 18.28], [2.346, 1.645, 15.023], [6.616, 2.233, 17.29], [-0.008, 3.761, 22.173], [6.822, 8.574, 17.428], [2.58, 5.513, 21.068], [1.136, 5.514, 22.592], [9.248, 0.265, 20.583], [7.929, 9.046, 18.989], [3.994, 7.259, 20.584], [6.389, 2.008, 22.594], [0.64, 0.792, 16.537], [10.207, 5.483, 18.238], [3.214, 5.513, 18.916], [3.866, 3.622, 18.443], [1.431, 0.014, 13.005], [1.834, 7.427, 17.331], [10.252, 2.914, 13.226], [4.988, 9.193, 17.802], [-0.008, 7.261, 22.165], [4.729, 1.188, 16.416], [1.463, 7.262, 20.773], [3.947, 9.009, 22.54], [7.83, 9.01, 21.06], [6.678, 5.477, 16.678], [2.855, 9.089, 19.053], [6.714, 7.261, 20.773], [1.138, 9.008, 22.59], [-0.031, 7.095, 17.089], [9.196, 9.012, 22.536], [3.945, 5.514, 22.546], [5.449, 3.982, 17.17], [4.738, 8.268, 14.752], [5.24, 1.906, 18.757], [5.891, 7.59, 11.138], [10.125, 5.646, 12.166], [1.77, 4.092, 14.286], [9.71, 0.612, 15.252], [9.009, 0.145, 18.501], [0.721, 5.52, 15.871], [6.609, 8.876, 15.305], [7.299, 2.253, 15.441], [2.692, 2.01, 18.911], [0.483, 5.663, 13.885]]}, "run_times": ["melt and quench of 2 cells with the learned potential PET-MAD, 64 runs (156 atoms): 2,024 to 5,084 s each on 4 vCPUs (AMD EPYC, Intel Xeon).", "r²SCAN relaxation, 128 runs (156 atoms): 91 to 918 s each on 16 vCPUs (AMD EPYC, Intel Xeon).", "HSE06 single point, 4 runs (156 atoms): 401 to 711 s each on 16 vCPUs (AMD EPYC, Intel Xeon)."]}